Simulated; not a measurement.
{"formula": "Cs3BiF7", "space_group": "Cm", "property": "a calculation that gave no result", "of": {"calculation": "a fit to the energies of spin orders", "settings": {"transition": "Curie"}}, "method": {"name": "a fit to the energies of spin orders, for the crystal as relaxed in r²SCAN", "program": "The DFT code for the ground state"}, "notes": ["The remaining notes are on the crystal's structure and ground state.", "r²SCAN can choose the wrong magnetic order, or give one to a crystal that really has none."], "caution": "The crystal's structure or ground state is in some doubt; see the notes after the results.", "structure": {"cell": {"a": 9.864, "b": 9.193, "c": 7.371, "beta": 130.12}, "sites": [["Cs", "2a", 0, 0, 0], ["Cs", "4b", 0.0119, 0.2637, 0.5594], ["Bi", "2a", 0.5486, 0, 0.1063], ["F", "2a", 0.3721, 0, 0.1883], ["F", "2a", 0.7052, 0, 0.9945], ["F", "2a", 0.8128, 0, 0.4815], ["F", "4b", 0.112, 0.2754, 0.2493], ["F", "4b", 0.3715, 0.1457, 0.8062]], "relaxed_in": "r²SCAN", "starting_structure": "a calculated one from the Alexandria database"}, "ground_state": {"method": "r²SCAN", "program": "dft", "energy_above_hull_meV_per_atom": 42, "magnetic_order": "ferromagnetic", "kind_of_order_is_decided_in_this_method": false}, "notes_on_the_results": {"notes": ["The calculation in r²SCAN gave no ordering temperature. The couplings were to be fitted to the energies of collinear orders. 13 runs were made, in cells of up to 11 atoms, of which 12 are left out, for moments that changed their sizes or directions. The k-meshes have 75 points. That leaves too few to fix the couplings, so there are no values. Spins that turn over or change size with their order don't follow a Heisenberg model.", "The remaining notes are on the crystal's structure and ground state.", "The magnetic order is undecided, since a rougher run with opposed spins, which are slight within the atomic spheres, ended near or below parallel spins and wasn't followed up.", "In r²SCAN, a gap as narrow as this crystal's is often half the real one, or less.", "By the formula's charges, its Bi has a partly filled s shell, so in the real crystal those ions may split into two valences, and have no moments. In our tests the lowest forms of BaBiO₃, SrBiO₃ and BiO₂ had two Bi sites and no moments."]}, "run_times": {"this_calculation": ["r²SCAN single point, 11 runs (11 atoms, 75 k-points, spin-polarised): 41 to 54 s each on 4 vCPUs (Intel Xeon), summing to 8.6 min.", "r²SCAN single point, 2 runs (11 atoms, 75 k-points, spin-polarised): 20 to 21 s each on 16 vCPUs (Intel Xeon).", "Together these used 45 vCPU-minutes."]}}